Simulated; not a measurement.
{"formula": "SrS", "space_group": "Fm-3m", "property": "point defect", "of": {"defect": "F on S's site"}, "method": {"name": "HSE06 supercell at one k-point, with the atoms held where r²SCAN+rVV10 left them after a search in PBEsol, and corrected for its size", "program": "VASP 6.6.1, with our DFT code for the band gap and the permittivities, and pydefect 0.10.1 for the correction", "known_error": "Twenty donors' levels were 0.13 eV from measured ones on average, but the eight deeper than 0.1 eV were 0.3 off and the worst 1.2."}, "notes": ["Charges from +1 to −1 were calculated, in a supercell of 54 atoms whose images lie 12.8 Å apart. There, at one mean-value k-point, away from Γ, VASP relaxed ten defect structures with PBEsol, and then, with r²SCAN+rVV10, the best at each charge that the defect held. A relaxation stops, often at its first step in the second functional, once it is predicted to gain under 4 meV more in the first or 8 meV in the second, and that gain is counted. One that runs out of steps may have up to 50 meV left. The size correction (after Kumagai and Oba) uses a static permittivity of 10.2.", "Only the nearest neighbours are listed, so longer bonds may be left out.", "The remaining notes are on the crystal's structure and ground state.", "The gap in r²SCAN+rVV10 is typically 20 to 30% too narrow, by our tests."], "caution": "Some of these results are doubtful; see the notes after them.", "values": {"host_band_gap_eV": 3.45, "stable_charges": [1, 0], "transition_levels": [{"charges": "+1/0", "above_valence_band_eV": 3.39, "below_conduction_band_eV": 0.05, "kind": "shallow donor"}]}, "structure": {"cell": {"a": 6.016}, "sites": [["Sr", "4a", 0, 0, 0], ["S", "4b", 0.5, 0.5, 0.5]], "relaxed_in": "r²SCAN+rVV10", "starting_structure": "a measured one from the Crystallography Open Database"}, "ground_state": {"method": "r²SCAN+rVV10", "program": "our DFT code", "energy_above_hull_meV_per_atom": 0, "magnetic_order": "none"}, "notes_on_the_results": {"notes": ["VASP then ran HSE06 on two of the defect's structures and on the perfect cell, with the atoms held. Those are the states that were stable in r²SCAN or might become so, and the hybrid hasn't tested any other charge. The valence-band top is the perfect cell's highest level, moved by r²SCAN's step from its k-point to the true top, and the gap of 3.4 eV is HSE06's by our DFT code.", "As the Fermi level rises through the gap, the defect's charge goes from +1 to 0. (+1/0) is shallow: no deeper state of its electron was found, and a hydrogen-like model with a calculated band mass of 0.41 free-electron masses binds it by roughly 0.053 eV. No negative state was found to be stable in the gap.", "Counting from the valence-band top, the study from r²SCAN+rVV10's energies, in the same gap, has (+1/0) shallow, about 0.053 eV from the conduction-band bottom by a hydrogen-like model.", "At a charge of +1, it has 3 Sr at 2.63 to 2.67 Å, where S had 6 Sr at 3.01 Å (of which 3 Sr are now 3.53 to 3.55 Å away), and lies 0.6 Å off the site.", "In HSE06 some of the charge is in a band at a charge of 0, so that state is left out.", "At a charge of −1 the extra electrons spread widely from each of the search's usual starting structures that settled in PBEsol, whose conduction band lies too low. So three distorted starting structures were relaxed again at a k-point where that band lies 0.28 eV higher. None gave a settled structure with those electrons localised in the gap. A DX centre isn't ruled out.", "These further numbers aren't settled. A state at a charge of 0 isn't counted, since some of the charge is in a band. If it is counted, then by HSE06's own states, at +1 and 0, (+1/0) lies 0.15 eV inside the conduction band. The energy of so spread an electron depends on the cell. At its one k-point, the perfect crystal's lowest empty level lies 0.40 eV above the conduction-band bottom, and the electron gains up to 0.09 eV by exchange with itself.", "A shallow level's depth isn't the hybrid's own, since the model takes its mass and permittivity from the study in r²SCAN. HSE06 often makes so wide a gap too narrow, by a few tenths of an eV or, in the widest, by over 2 eV, so levels may lie further from one edge or both than is given, and one just inside the true gap may be missed."]}, "run_times": {"this_property": ["Our DFT code, r²SCAN single point, 2 runs (2 atoms): 4 s (9×9×9 k-mesh) and 6 s (6×6×6 k-mesh) on 4 vCPUs (AMD EPYC).", "Our DFT code, r²SCAN single point with band energies, 3 runs (2 atoms): from 4 s (6×6×6 k-mesh, bands at 46 k-points) to 4 s (7×7×7 k-mesh, bands at 4 k-points) on 4 vCPUs (AMD EPYC), summing to 12 s.", "Our DFT code, HSE06 single point (2 atoms, 6×6×6 k-mesh): 4 s on 16 vCPUs (AMD EPYC).", "Our DFT code, r²SCAN DFPT Γ-point phonons, permittivity and Born charges with their ground state (2 atoms, 6×6×6 k-mesh, further k-points of its own for the field's response): 7 s on 4 vCPUs (AMD EPYC).", "pydefect, finite-size charge corrections, 9 runs: 2 to 3 s each on 4 vCPUs, summing to 20 s.", "Its runs, timed or not, include those on the perfect crystal, and the semilocal search for the defect's structures."]}}